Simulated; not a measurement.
{"formula": "Be3(AsO4)2·2H2O", "space_group": "C2/c", "property": "band gap under pressure", "method": {"name": "r²SCAN, from cells of slightly less and more volume with the shape and atoms relaxed, at 0 K", "program": "dft", "known_error": "In our tests of r²SCAN on nine mostly stiff crystals without moments, the gap's dE/d ln V was on average 1.0 eV from the measured one and its dE/dP 7 meV per GPa, though a soft crystal's error per GPa can be many times that."}, "notes": ["The remaining notes are on the crystal's structure and ground state.", "The gap in r²SCAN is typically 20 to 30% too narrow, by our tests."], "values": {"gap_slope_with_pressure_meV_per_GPa": 59.9, "gap_slope_with_log_volume_eV": -2.45, "least_direct_gap_slope_with_log_volume_eV": -2.45, "hydrostatic_bulk_modulus_GPa": 40.9}, "structure": {"cell": {"a": 16.351, "b": 4.655, "c": 9.877, "beta": 93.78}, "sites": [["Be", "4e", 0, 0.1916, 0.25], ["Be", "8f", 0.2472, 0.0543, 0.1611], ["H", "8f", 0.0647, 0.3983, 0.6909], ["H", "8f", 0.0935, 0.3316, 0.1052], ["As", "8f", 0.1545, 0.0522, 0.4018], ["O", "8f", 0.0479, 0.418, 0.1519], ["O", "8f", 0.0609, 0.0224, 0.8337], ["O", "8f", 0.1645, 0.0751, 0.0606], ["O", "8f", 0.1764, 0.4024, 0.3995], ["O", "8f", 0.2244, 0.1108, 0.8021]], "relaxed_in": "r²SCAN", "starting_structure": "a measured one from the Crystallography Open Database"}, "ground_state": {"method": "r²SCAN", "program": "dft", "energy_above_hull_meV_per_atom": 0, "band_gap_eV": 5.17, "magnetic_order": "none"}, "notes_on_the_results": {"notes": ["With 2% less and more volume (steps of 0.02 in ln V), and the shape and atoms relaxed, the pressure changes by +0.81 and −0.83 GPa, which is a bulk modulus of 40.9 GPa. Each 1% of volume changes a by 0.46%, b by 0.30% and c by 0.27%, and the angles too.", "The r²SCAN gap changes by +49 meV when squeezed and by −49 meV when stretched, so dE/d ln V is −2.45 eV and dE/dP is 59.9 meV per GPa.", "The gap stays direct, so the least direct gap has nearly the same slope."]}, "run_times": {"this_property": ["r²SCAN relaxation in a fixed cell, 9 runs (38 atoms, 108 k-points): from 18 s (2 steps) to 38 s (6 steps) on 16 vCPUs (AMD EPYC), summing to 4.2 min.", "r²SCAN single point with band energies, 3 runs (38 atoms, 30 k-points): from 7 s (bands at 19 k-points) to 12 s (bands at 40 k-points) on 16 vCPUs (AMD EPYC), summing to 29 s.", "Together these used 75 vCPU-minutes."]}}